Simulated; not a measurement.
{"formula": "Li", "space_group": "Im-3m", "property": "the elastic constants, and the bulk, shear and Young's moduli, in HSE06+D3", "method": {"name": "small strains in HSE06, starting from the crystal as relaxed in HSE06+D3", "program": "dft", "run_in": "HSE06+D3", "as_run": ["The DFT code strained the relaxed crystal in HSE06+D3. Its stresses are corrected for a coarse k-mesh by runs of r²SCAN+rVV10. r²SCAN has next to no gap there, so that correction is rough."], "by_quantity": ["elastic constant C₁₁, elastic constant C₁₂, elastic constant C₁₃, elastic constant C₃₃, elastic constant C₄₄, elastic constant C₆₆: HSE06+D3; from a calculation that gave no moduli"], "in_general": "The crystal is relaxed in HSE06, with D3 dispersion if its ground state is in HSE06+D3 or has layers, chains or molecules, and strained slightly along each independent direction, in its magnetic order. Each cell's atoms are relaxed on a coarse k-mesh, and r²SCAN's change of stress on a fine one corrects for that, except in magnetic, correlated or nearly gapless insulators. The moduli are Hill's means at 0 K. The DFT code relaxes the crystal and each strained cell's atoms, and gives the stresses. Our own scripts combine them and fit the constants."}, "caution": "Some of these results are doubtful; see the notes after them.", "structure": {"cell": {"a": 3.32}, "sites": [["Li", "2a", 0, 0, 0]], "relaxed_in": "HSE06+D3", "starting_structure": "a measured one from the Crystallography Open Database"}, "values": {"bulk_modulus_in_HSE06+D3_in_GPa": null, "shear_modulus_in_HSE06+D3_in_GPa": null, "Young's_modulus_in_HSE06+D3_in_GPa": null}, "notes_on_the_results": {"notes": ["The DFT code strained the relaxed crystal in HSE06+D3. Its stresses are corrected for a coarse k-mesh by runs of r²SCAN+rVV10. r²SCAN has next to no gap there, so that correction is rough.", "Elastic constants in GPa (atoms relaxed under strains of about 2%): C₁₁ = 15.2, C₁₂ = 15.6, C₄₄ = 10.7.", "No moduli are given, since a strain in the proportions ε₁ = ε₂ = −0.5, ε₃ = 1 costs too little to tell whether the crystal is mechanically stable.", "With 4,096 k-points on the coarse mesh in place of 2,744, it isn't clearly stable either."], "on_the_method": {"caveats": ["With 4,096 k-points on the coarse mesh in place of 2,744, it isn't clearly stable either."]}}, "run_times": {"this_calculation": ["r²SCAN+rVV10 relaxation in a fixed cell for the elastic constants (1 atom, 28×28×28 k-mesh, 1 step): 3 s on 4 vCPUs (AMD EPYC).", "r²SCAN+rVV10 relaxation in a fixed cell for the elastic constants, 2 runs (1 atom, 28×28×28 k-mesh, 1 step): 4 to 6 s each on 16 vCPUs.", "HSE06+D3 relaxation in a fixed cell for the elastic constants, 2 runs (1 atom, 14×14×14 k-mesh, 1 step): 15 to 21 s each on 16 vCPUs.", "r²SCAN+rVV10 single point for the elastic constants, 6 runs (1 atom): from 1 s (14×14×14 k-mesh) to 17 s (28×28×28 k-mesh) on 4 vCPUs, summing to 45 s.", "HSE06+D3 single point for the elastic constants, 2 runs (1 atom, 16×16×16 k-mesh): 25 to 26 s each on 16 vCPUs (AMD EPYC).", "Together these used 29 vCPU-minutes."]}}